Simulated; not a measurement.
{"formula": "LaIr2", "space_group": "Fd-3m", "property": "electric field gradients and quadrupole couplings", "method": {"name": "r²SCAN", "program": "dft", "known_error": "These runs use's own PAW data, which differ from the ground state's."}, "notes": ["The gradients are for atoms at rest. Vzz is the tensor's principal value of largest size. A coupling is the size of eQVzz/h, for the isotope's tabulated quadrupole moment Q (Stone, IAEA, INDC(NDS)-0833, 2021).", "Spin–orbit coupling is left out, which can move the gradients at and beside Ir. In our tests it moved some heavy elements' by next to nothing, and Bi's in Bi₂Se₃ by over half."], "caution": "The crystal's structure or ground state is in some doubt; see the notes after the results.", "structure": {"origin_choice": 2, "cell": {"a": 7.702}, "sites": [["La", "8a", 0.125, 0.125, 0.125], ["Ir", "16d", 0.5, 0.5, 0.5]], "relaxed_in": "r²SCAN", "starting_structure": "a measured one from the Crystallography Open Database"}, "values": {"sites": {"La": {"Vzz_1e21_V_per_m2": 0.0}, "Ir": {"Vzz_1e21_V_per_m2": -24.9, "asymmetry": 0.0, "Vzz_axis": "along ⟨111⟩", "isotope": "191Ir", "quadrupole_coupling_size_MHz": 492, "highest_NQR_line_MHz": 246}}}, "ground_state": {"method": "r²SCAN", "program": "dft", "energy_above_hull_meV_per_atom": 0, "magnetic_order": "none"}, "notes_on_the_results": {"notes": ["Among the atoms of Ir, Vzz lies along 4 different directions.", "By Löwdin's projections in the DFT code, Ir's d orbitals hold 7.98 electrons, and dxy + dx²−y² − (dxz + dyz)/2 − dz² is +0.26, with z along the axis of Vzz. These counts move charge from anions to cations, so they compare only between sites with like neighbours, and to about 0.03 electron. A positive imbalance makes Vzz more positive, but uneven p orbitals, which aren't counted, often outweigh it.", "The gradient at Ir is less sure than the known error says.", "The remaining notes are on the crystal's structure and ground state.", "Spin–orbit coupling takes the ground state's density of states at the Fermi level from 0.31 to 0.56 per eV per atom. So large a change may come from a sharp peak, and is then unreliable."]}, "run_times": {"this_property": ["r²SCAN single point with electric field gradients (6 atoms, 15×15×15 k-mesh): 47 s on 4 vCPUs (Intel Xeon).", "r²SCAN single point with electric field gradients on a coarser k-mesh as a check (6 atoms, 12×12×12 k-mesh): 11 s on 4 vCPUs (Intel Xeon).", "r²SCAN single point (6 atoms, 9×9×9 k-mesh): 6 s on 4 vCPUs (AMD EPYC).", "Together these used 4.3 vCPU-minutes."]}}